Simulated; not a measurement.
{"material": "amorphous TiO₂", "defect": "interstitial O", "method": "These results are calculated by density functional theory, in the hybrid HSE06 unless a key names another functional. The film is modelled by 6 periodic cells, with no surface, which were chosen from 8 for a low energy and a wide gap. First the learned potential PET-MAD-S 1.6 quenched them from the melt at about 50 K/ps, with springs to keep hot anions from pairing. r²SCAN then aged each by keeping whichever of over 100 local disturbances lowered it, and r²SCAN+rVV10 relaxed it to zero stress. Plain r²SCAN then relaxed its atoms once more. Each site is a random hollow of a cell. The film only relaxes about the defect, and isn't melted or annealed with it. The search can move the defect by a bond or more, and to another place at each charge. Our plane-wave PAW DFT code relaxed each charge at fixed volume and spin, first in r²SCAN (500 eV) from distorted starts and from the neighbouring charges' structures, and then in HSE06 (450 eV) from the best of those, at Γ. Spin–orbit coupling and zero-point motion are left out. Charged cells have Kumagai and Oba's correction, and vertical levels that of Gake et al., both in our own code, with the film's dielectric constants from perturbation theory in r²SCAN, at Γ in one to three of its cells.", "known_error": "In our tests, mostly on vacancies, H and main-group guests in oxides and nitrides, a site's thermodynamic level in HSE06 moved by 0.05 eV in VASP at the same structures (root mean square), by 0.2 in a cell four times as large, and by 0.2 with 60% more starts, which moved a mean of six sites by 0.1. Most hardly moved, and a few by 1 eV or more. Those starts moved HSE06's vertical levels by 0.4 eV, and formation energies in both HSE06 and r²SCAN by 0.2, apart from two sites in Si₃N₄. Where we compared them, HSE06's gaps of such cells lay from about 1.5 eV under measured ones (SiO₂ and AlN) to about 1 over (Nb₂O₅), so whether a level near an edge is in a real film's gap isn't settled.", "check_against_measurements": "In HSE06, eleven vertical levels in amorphous oxides were 0.9 eV from measured absorption, photoemission and detrapping energies (root mean square), which misses our bar of 0.6, though an absorption also has the attraction that these leave out. The error in a change was 1.2 eV, against 2.1 for predicting none. HSE06's thermodynamic levels in two silicate glasses failed against redox potentials in melts: under 80% of pairs were in order, and changes were worse than predicting none. A melt compensates each charge and these cells don't, and the errors follow the defect's charge, by about 1 eV for each unit.", "definitions": "A level is the Fermi level at which two relaxed charges are equal in energy, whatever barrier lies between them. A vertical level keeps the atoms of its first charge, and has no attraction between electron and hole. Each method's edges are its own highest filled and lowest empty levels of the same cell with nothing added. They can be tail states, and they and the film's own traps can lie on the miscoordinated atoms that a fast quench leaves. U is the level at which a charge gains an electron less that at which it loses one. It is given only at sites where every carrier is on or beside the defect, so its mean needn't be the difference of the mean levels. A carrier counts as spread if under about half of it lies in a sphere of 15 atoms' volume. So small a cell can't hold a shallow, hydrogen-like state. A state with no unpaired electron is spin-restricted. Each method has its own state of each charge, which is the lowest that it found, except that one with a spread carrier has to be 0.7 eV lower to count, and one with a carrier trapped elsewhere 0.5 eV. Charges that weren't tried can be lower, as the film itself can trap further carriers. A bond is any contact within 0.45 Å of the covalent radii's sum that no third atom bridges at over 80°. Formation energies have the Fermi level at the method's own valence edge, and exchange atoms with O₂ molecules. They leave out what the glass itself gained, where undoing the defect shows a gain. An atom's spin or share is that in its Voronoi cell.", "charges_tried": ["+1", "0", "−1", "−2"], "site": "6 of 6", "place_angstrom": [1.31, 6.53, 7.16], "the_host_cells_atoms_by_number_of_bonds_in_r2scan": {"O": {"2": 15, "3": 45, "4": 12}, "Ti": {"5": 8, "6": 23, "7": 5}}, "structure_before_relaxing_made_from_the_r2scan_host": {"lattice_angstrom": [[10.582, -0.169, -0.152], [-0.168, 10.951, 0.12], [-0.153, 0.122, 10.548]], "positions_angstrom": {"O1": [-0.01, 3.15, 8.22], "O2": [9.37, 5.27, 8.88], "O3": [4.66, -0.02, 1.69], "O4": [3.52, 3.83, 6.7], "O5": [1.16, 2.45, 2.52], "O6": [7.96, 3.39, 7.78], "O7": [9.93, 7.89, 6.51], "O8": [0.43, 7.26, 8.75], "O9": [1.83, 9.92, 9.15], "O10": [1.32, 9.81, 6.56], "O11": [4.61, 10.17, 10.16], "O12": [5.74, 5.97, 4.16], "O13": [5.62, 3.78, 8.56], "O14": [8.03, 3.57, 0.27], "O15": [0.67, 0.61, 4.63], "O16": [9.16, 1.46, 3.09], "O17": [7.42, 1.65, 5.21], "O18": [1.47, 5.74, 0.22], "O19": [4.72, 2.76, 0.78], "O20": [10.18, -0.33, 0.87], "O21": [1.76, 2.77, 5.14], "O22": [5.36, 8.09, 8.54], "O23": [0.26, 4.29, 3.61], "O24": [9.64, 9.71, 8.53], "O25": [5.68, 10.99, 4.35], "O26": [4.63, 3.5, 3.89], "O27": [6.1, 4.71, 1.46], "O28": [6.47, 1.17, 0.17], "O29": [2.71, 4.11, 1.88], "O30": [10.23, 8.82, 3.35], "O31": [8.55, 1.42, 9.38], "O32": [7.33, 10.29, 2.22], "O33": [3.77, 10.02, 7.43], "O34": [6.11, 7.77, 0.71], "O35": [7.59, 6.44, 2.45], "O36": [2.42, 8.8, 2.45], "O37": [0.41, 1.0, 9.59], "O38": [1.6, 11.02, 2.26], "O39": [7.51, 7.66, 5.13], "O40": [1.88, 4.78, 8.23], "O41": [8.64, 7.13, 0.03], "O42": [3.81, 5.35, 9.89], "O43": [2.73, 7.62, 7.74], "O44": [9.64, 6.5, 4.27], "O45": [8.19, 5.31, 6.35], "O46": [0.36, 5.3, 6.32], "O47": [4.0, 1.53, 8.75], "O48": [7.36, 9.68, 10.12], "O49": [9.75, 5.23, 1.09], "O50": [1.84, 1.57, 7.21], "O51": [6.51, 9.68, 6.74], "O52": [2.88, 5.04, 4.55], "O53": [3.11, 10.13, 4.9], "O54": [6.7, 5.86, 9.69], "O55": [5.56, 5.92, 6.8], "O56": [6.58, 1.99, 2.82], "O57": [8.51, 10.13, 4.84], "O58": [3.34, 1.38, 3.77], "O59": [4.65, 8.32, 5.73], "O60": [1.79, 7.45, 5.09], "O61": [7.66, 7.31, 7.89], "O62": [5.93, 3.48, 5.94], "O63": [0.57, 8.12, 0.8], "O64": [5.29, 8.68, 2.81], "O65": [2.96, 7.82, 10.3], "O66": [0.15, 3.09, 0.41], "O67": [2.66, 1.29, 0.13], "O68": [7.97, 4.11, 4.16], "O69": [9.87, 2.75, 5.64], "O70": [4.68, 1.25, 6.09], "O71": [1.31, 6.26, 2.64], "O72": [4.0, 6.35, 1.9], "Ti73": [6.78, 5.05, 8.0], "Ti74": [7.83, 5.43, 0.76], "Ti75": [2.17, 0.76, 5.47], "Ti76": [6.95, 7.91, 9.56], "Ti77": [10.16, 6.58, 10.28], "Ti78": [2.37, 7.3, 1.41], "Ti79": [5.65, 1.98, 4.56], "Ti80": [6.58, 2.72, 1.18], "Ti81": [0.74, 4.36, 1.75], "Ti82": [4.63, 4.91, 5.28], "Ti83": [11.09, 9.3, 1.92], "Ti84": [7.84, 5.87, 4.22], "Ti85": [0.95, 1.36, 0.87], "Ti86": [4.27, 4.63, 0.94], "Ti87": [-0.04, 2.32, 4.13], "Ti88": [3.79, 9.01, 8.99], "Ti89": [0.86, 6.01, 4.39], "Ti90": [5.02, 10.27, 5.98], "Ti91": [7.78, 0.33, 3.63], "Ti92": [4.69, 2.73, 7.41], "Ti93": [8.13, 3.26, 5.85], "Ti94": [9.2, 3.14, 9.23], "Ti95": [3.24, 10.59, 3.04], "Ti96": [9.7, 6.07, 7.18], "Ti97": [6.29, 7.83, 6.63], "Ti98": [2.78, 3.29, 3.62], "Ti99": [9.21, 8.47, 4.88], "Ti100": [4.68, 1.02, -0.04], "Ti101": [2.35, 6.23, 9.11], "Ti102": [1.21, 3.59, 6.98], "Ti103": [0.48, 9.05, 8.02], "Ti104": [9.09, -0.21, 9.76], "Ti105": [2.06, 0.79, 8.9], "Ti106": [2.75, 8.54, 6.1], "Ti107": [5.65, 6.99, 2.47], "Ti108": [5.99, 9.63, 1.24], "O109": [1.31, 6.53, 7.16]}}, "gap_in_hse06_ev": 4.19, "gap_in_r2scan_ev": 2.93, "levels": [{"charges": "+1/0", "above_valence_edge_in_hse06_ev": 1.34, "below_conduction_edge_in_hse06_ev": 2.84, "above_valence_edge_in_r2scan_ev": 0.56}, {"charges": "0/−1", "above_valence_edge_in_hse06_ev": 2.96, "below_conduction_edge_in_hse06_ev": 1.23, "above_valence_edge_in_r2scan_ev": 1.85}, {"charges": "−1/−2", "above_valence_edge_in_hse06_ev": 0.95, "below_conduction_edge_in_hse06_ev": 3.23, "above_valence_edge_in_r2scan_ev": 0.21}, {"charges": "0/−2", "above_valence_edge_in_hse06_ev": 1.96, "below_conduction_edge_in_hse06_ev": 2.23, "above_valence_edge_in_r2scan_ev": 1.03}], "vertical_levels": [{"from_charge": "+1", "to_charge": "0", "above_valence_edge_in_hse06_ev": 2.79, "below_conduction_edge_in_hse06_ev": 1.4}, {"from_charge": "0", "to_charge": "+1", "above_valence_edge_in_hse06_ev": 0.07, "below_conduction_edge_in_hse06_ev": 4.11}, {"from_charge": "−1", "to_charge": "−2", "above_valence_edge_in_hse06_ev": 2.9, "below_conduction_edge_in_hse06_ev": 1.29}], "u_by_charge_in_hse06_ev": {"0": 1.62, "−1": -2.01}, "states_in_hse06": [{"charge": "+1", "unpaired_electrons": 1, "carriers": "on or beside the defect", "lowest_of_the_charges_tried_at_fermi_levels": "below 1.34 eV", "formation_energy_in_hse06_ev": -0.1, "formation_energy_in_r2scan_ev": 0.63, "correction_included_in_hse06_ev": 0.11, "bonds_of_the_added_O": "O at 1.28, Ti at 2.13 Å", "O_atoms_that_moved_over_1.2_angstrom_and_may_have_moved_the_defect": 1, "new_bonds_between_anions": ["O46–O109 at 1.28 Å"], "atoms_with_most_spin": [{"atom": "O109", "spin": 0.51}, {"atom": "O46", "spin": 0.42, "from_the_added_atom_angstrom": 1.3, "bonds": "O at 1.28, Ti at 2.03, Ti at 2.05 Å"}], "other_minima": [{"uncorrected_energy_over_this_in_hse06_ev": 0.09, "unpaired_electrons": 1}], "unpaired_electrons_tried_in_either_method": [1, 3], "starts": {"HSE06": 2, "r²SCAN": 19}, "largest_force_ev_per_angstrom": 0.033, "relaxed_positions_of_atoms_that_moved_over_0.15_angstrom": {"O4": [3.47, 3.68, 6.77], "O7": [9.86, 8.1, 6.47], "O8": [0.27, 7.4, 8.78], "O13": [5.52, 3.61, 8.69], "O17": [7.56, 1.72, 5.24], "O24": [9.69, 9.86, 8.47], "O26": [4.72, 3.38, 3.97], "O44": [9.58, 6.58, 4.13], "O46": [0.89, 5.04, 5.9], "O52": [3.07, 4.97, 4.51], "O60": [1.9, 7.45, 4.95], "O61": [7.76, 7.44, 7.93], "O62": [5.97, 3.46, 6.09], "O69": [9.97, 2.86, 5.66], "Ti73": [6.58, 4.83, 8.05], "Ti79": [5.82, 1.97, 4.65], "Ti89": [0.76, 6.17, 4.22], "Ti96": [9.25, 6.44, 7.51], "Ti102": [1.32, 3.38, 7.02], "O109": [0.31, 6.06, 6.42]}}, {"charge": "0", "unpaired_electrons": 0, "carriers": "on or beside the defect", "lowest_of_the_charges_tried_at_fermi_levels": "above 1.34 eV and below 1.96 eV", "formation_energy_in_hse06_ev": 1.24, "formation_energy_in_r2scan_ev": 1.18, "bonds_of_the_added_O": "O at 1.39, Ti at 1.97, Ti at 2.14 Å", "O_atoms_that_moved_over_1.2_angstrom_and_may_have_moved_the_defect": 1, "new_bonds_between_anions": ["O46–O109 at 1.39 Å"], "other_minima": [{"uncorrected_energy_over_this_in_hse06_ev": 0.75, "unpaired_electrons": 0}], "unpaired_electrons_tried_in_either_method": [0, 2], "starts": {"HSE06": 3, "r²SCAN": 31}, "largest_force_ev_per_angstrom": 0.007, "relaxed_positions_of_atoms_that_moved_over_0.15_angstrom": {"O4": [3.47, 3.68, 6.78], "O7": [9.84, 8.13, 6.49], "O8": [0.29, 7.45, 8.83], "O13": [5.55, 3.62, 8.66], "O24": [9.68, 9.89, 8.48], "O46": [0.59, 4.9, 5.97], "O52": [3.01, 4.97, 4.57], "O60": [1.93, 7.45, 4.96], "O61": [7.77, 7.42, 7.9], "O69": [9.78, 2.62, 5.6], "Ti73": [6.63, 4.85, 8.04], "Ti96": [9.33, 6.37, 7.42], "Ti102": [1.42, 3.48, 7.02], "O109": [0.36, 6.16, 6.5]}}, {"charge": "−1", "unpaired_electrons": 1, "carriers": "on or beside the defect", "formation_energy_in_hse06_ev": 4.2, "formation_energy_in_r2scan_ev": 3.04, "correction_included_in_hse06_ev": -0.02, "bonds_of_the_added_O": "Ti at 2.01, Ti at 2.07, Ti at 2.12, Ti at 2.39 Å", "O_atoms_that_moved_over_1.2_angstrom_and_may_have_moved_the_defect": 2, "atoms_with_most_spin": [{"atom": "O2", "spin": 0.6, "from_the_added_atom_angstrom": 2.1, "bonds": "Ti at 1.92, Ti at 2.06 Å"}, {"atom": "O109", "spin": 0.37}], "other_minima": [{"uncorrected_energy_over_this_in_hse06_ev": -0.42, "unpaired_electrons": 1, "carriers": "some trapped elsewhere in the film"}], "unpaired_electrons_tried_in_either_method": [1], "starts": {"HSE06": 2, "r²SCAN": 26}, "largest_force_ev_per_angstrom": 0.038, "relaxed_positions_of_atoms_that_moved_over_0.15_angstrom": {"O2": [9.54, 5.59, 8.66], "O7": [9.87, 8.08, 6.49], "O8": [-0.63, 8.93, 9.58], "O24": [9.69, 10.51, 7.82], "O44": [9.66, 6.49, 4.53], "O48": [7.49, 9.65, 9.86], "O49": [9.8, 5.29, 0.96], "O54": [6.84, 5.79, 9.59], "O61": [7.63, 7.44, 7.83], "O63": [0.64, 8.04, 1.01], "Ti77": [10.19, 6.89, 10.13], "Ti89": [1.07, 5.97, 4.4], "Ti94": [9.16, 2.92, 9.37], "Ti96": [9.79, 6.18, 6.85], "Ti103": [0.21, 9.34, 7.95], "Ti104": [9.27, -0.45, 9.54], "Ti108": [5.89, 9.55, 1.33], "O109": [0.54, 7.04, 8.49]}}, {"charge": "−2", "unpaired_electrons": 0, "lowest_of_the_charges_tried_at_fermi_levels": "above 1.96 eV", "formation_energy_in_hse06_ev": 5.15, "formation_energy_in_r2scan_ev": 3.25, "correction_included_in_hse06_ev": 0.03, "bonds_of_the_added_O": "Ti at 1.96, Ti at 2.06, Ti at 2.07, Ti at 2.17 Å", "O_atoms_that_moved_over_1.2_angstrom_and_may_have_moved_the_defect": 2, "other_minima": [{"uncorrected_energy_over_this_in_hse06_ev": 0.11, "unpaired_electrons": 0}], "unpaired_electrons_tried_in_either_method": [0, 2], "starts": {"HSE06": 3, "r²SCAN": 17}, "largest_force_ev_per_angstrom": 0.015, "relaxed_positions_of_atoms_that_moved_over_0.15_angstrom": {"O2": [9.3, 5.43, 8.81], "O8": [-0.65, 8.94, 9.64], "O24": [9.68, 10.43, 7.81], "O43": [2.88, 7.58, 7.76], "O48": [7.49, 9.66, 9.8], "O63": [0.6, 8.01, 1.05], "Ti77": [10.17, 6.85, 10.12], "Ti94": [9.12, 2.99, 9.33], "Ti103": [0.22, 9.23, 7.99], "Ti104": [9.28, -0.44, 9.48], "Ti108": [5.85, 9.58, 1.37], "O109": [0.54, 7.17, 8.57]}}]}